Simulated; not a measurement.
{"formula": "Y3SbP2", "space_group": "P-3m1", "property": "band gap", "method": {"name": "HSE06, without phonons or spin–orbit coupling, but for the values that name the coupling", "program": "dft", "known_error": "In our tests HSE06 closed several narrow gaps, of up to 0.3 eV, and an optical one of 0.75 eV. A zero can also be false where the real crystal has a lower symmetry."}, "structure": {"cell": {"a": 4.107, "c": 10.28}, "sites": [["Y", "1a", 0, 0, 0], ["Y", "2d", "1/3", "2/3", 0.3109], ["Sb", "1b", 0, 0, 0.5], ["P", "2d", "1/3", "2/3", 0.8421]], "relaxed_in": "r²SCAN", "starting_structure": "a calculated one from the Open Quantum Materials Database"}, "values": {"band_gap_eV": 0.0, "band_gap_with_spin_orbit_eV": 0.0}, "ground_state": {"method": "r²SCAN", "program": "dft", "energy_above_hull_meV_per_atom": 33, "band_gap_eV": 0.0, "band_gap_with_spin_orbit_eV": 0.0, "magnetic_order": "none"}, "notes_on_the_results": {"notes": ["When HSE06 is made self-consistent with spin–orbit coupling, there is still no gap."]}, "run_times": {"this_property": ["HSE06 single point with band energies (6 atoms, 144 k-points, bands at 2 k-points): 21 s on 16 vCPUs (AMD EPYC).", "r²SCAN+SOC single point with band energies (6 atoms, 243 k-points, with a search for the band edges over many further k-points): 7 s on 16 vCPUs (AMD EPYC).", "HSE06+SOC single point (6 atoms, 144 k-points): 59 s on 16 vCPUs (AMD EPYC).", "Together these used 23 vCPU-minutes."]}}